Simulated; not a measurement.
{"series": "Ions by the loss of Cl from HfHₙCl, in the gas", "what_changes": "the number of H ligands, n", "about": "These values are gathered from the members' own records, and the series may have further members that aren't given here. A pair of members is compared in the methods that have both. The methods disagree on it if two put it in opposite orders, each by more than any stated margin, and it's otherwise too close to tell if one is within that margin. Signs are counted likewise. A percentage is null where the mean size is within the margin. Agreement between methods doesn't show that they're right.", "quantities": [{"quantity": "the threshold at 0 K of dissociative attachment, with the electron on what is lost, in eV", "methods_and_checks": ["A threshold is the least energy that an electron has to bring for the parts at rest, with no barrier or resonance calculated, and a negative one means that the step gives out energy. Single points in PySCF, in a triple-zeta basis with diffuse functions (quadruple zeta for CCSD(T)), on ωB97X-D3(BJ) structures, with a shared spin–orbit shift and, unless the value is vertical, zero-point energy. A member may never have been made. Each ion has the lowest form that any start reached. Other isomers weren't searched for, and may lie lower. Thresholds of attachment aren't checked against measurements."], "members": [{"member": "e⁻ + HfCl → Hf + Cl⁻", "note": "In the reference determinant of B2GP-PLYP-D3(BJ), HfCl is a mixture of spins (⟨S²⟩ is 0.90, against 0.75 for a pure doublet), which makes B2GP-PLYP-D3(BJ) less sure. One determinant may give only part of the spin–orbit lowering of the free Hf, so thresholds that produce it may be too high.", "ωB97M-V": 1.49, "PBE0-D3(BJ)": 1.52, "r²SCAN-D4": 1.54, "B2GP-PLYP-D3(BJ)": 1.57, "CCSD(T)": 1.59}, {"member": "e⁻ + HfHCl → HfH + Cl⁻", "note": "In ωB97M-V, HfHCl is a mixture of spins (⟨S²⟩ is 0.26, against 0.00 for a pure singlet), and no energy is corrected for that.", "ωB97M-V": 1.61, "PBE0-D3(BJ)": 1.73, "r²SCAN-D4": 1.75, "B2GP-PLYP-D3(BJ)": 1.7, "CCSD(T)": 1.6}, {"member": "e⁻ + HfH2Cl → HfH2 + Cl⁻", "note": "In ωB97M-V, HfH2 is a mixture of spins (⟨S²⟩ is 0.32, against 0.00 for a pure singlet), and no energy is corrected for that.", "ωB97M-V": 1.81, "PBE0-D3(BJ)": 1.92, "r²SCAN-D4": 1.98, "B2GP-PLYP-D3(BJ)": 2.01, "CCSD(T)": 1.86}, {"member": "e⁻ + HfH3Cl → HfH3 + Cl⁻", "ωB97M-V": 2.03, "PBE0-D3(BJ)": 2.02, "r²SCAN-D4": 2.04, "B2GP-PLYP-D3(BJ)": 2.13, "CCSD(T)": 2.08}], "agreement": {"margin": 0.05, "all methods": {"on_each_member's_sign": {"agree": 4, "disagree": 0}, "on_each_pair's_order": {"agree": 5, "disagree": 0, "too_close_to_tell": 1}}, "PBE0-D3(BJ) against ωB97M-V": {"on_each_member's_sign": {"agree": 4, "disagree": 0}, "on_each_pair's_order": {"agree": 6, "disagree": 0}, "mean_difference": 0.0625, "mean_absolute_difference_as_percent_of_the_mean_size": 3.9, "mean_absolute_difference_in_changes_between_members_as_percent_of_their_mean_size": 25.8}, "r²SCAN-D4 against ωB97M-V": {"on_each_member's_sign": {"agree": 4, "disagree": 0}, "on_each_pair's_order": {"agree": 6, "disagree": 0}, "mean_difference": 0.0925, "mean_absolute_difference_as_percent_of_the_mean_size": 5.3, "mean_absolute_difference_in_changes_between_members_as_percent_of_their_mean_size": 31.3}, "B2GP-PLYP-D3(BJ) against ωB97M-V": {"on_each_member's_sign": {"agree": 4, "disagree": 0}, "on_each_pair's_order": {"agree": 6, "disagree": 0}, "mean_difference": 0.117, "mean_absolute_difference_as_percent_of_the_mean_size": 6.8, "mean_absolute_difference_in_changes_between_members_as_percent_of_their_mean_size": 20.3}, "CCSD(T) against ωB97M-V": {"on_each_member's_sign": {"agree": 4, "disagree": 0}, "on_each_pair's_order": {"agree": 5, "disagree": 0, "too_close_to_tell": 1}, "mean_difference": 0.0475, "mean_absolute_difference_as_percent_of_the_mean_size": 3.0, "mean_absolute_difference_in_changes_between_members_as_percent_of_their_mean_size": 18.1}}}, {"quantity": "the threshold at 0 K of dissociative ionisation, in eV", "methods_and_checks": ["A threshold is the least energy that an electron has to bring for the parts at rest, with no barrier or resonance calculated, and a negative one means that the step gives out energy. Single points in PySCF, in a triple-zeta basis with diffuse functions (quadruple zeta for CCSD(T)), on ωB97X-D3(BJ) structures, with a shared spin–orbit shift and, unless the value is vertical, zero-point energy. A member may never have been made. Each ion has the lowest form that any start reached. Other isomers weren't searched for, and may lie lower. The check that follows covers only the members that are marked as within it. On 16 measured thresholds of dissociative ionisation (of halomethanes, three hydrides and three carbonyls), ωB97M-V is off by a mean of 0.25 eV (2.1%), which passes the limit of 3% that was set beforehand, as do its trends."], "members": [{"member": "e⁻ + HfCl → Hf⁺ + Cl + 2 e⁻", "note": "The spin–orbit shift, which is only rough for a transition metal's ions, is 0.19 eV for this value. In the reference determinant of B2GP-PLYP-D3(BJ), HfCl is a mixture of spins (⟨S²⟩ is 0.90, against 0.75 for a pure doublet), which makes B2GP-PLYP-D3(BJ) less sure. Its own record has more doubts.", "ωB97M-V": 11.53, "PBE0-D3(BJ)": 11.62, "r²SCAN-D4": 11.66, "B2GP-PLYP-D3(BJ)": 11.58, "CCSD(T)": 11.55}, {"member": "e⁻ + HfHCl → HfH⁺ + Cl + 2 e⁻", "note": "In ωB97M-V, HfHCl is a mixture of spins (⟨S²⟩ is 0.26, against 0.00 for a pure singlet), and no energy is corrected for that. In ωB97M-V, HfH⁺ is a mixture of spins (⟨S²⟩ is 0.50, against 0.00 for a pure singlet), and no energy is corrected for that.", "ωB97M-V": 11.97, "PBE0-D3(BJ)": 12.0, "r²SCAN-D4": 12.1, "B2GP-PLYP-D3(BJ)": 11.96, "CCSD(T)": 11.98}, {"member": "e⁻ + HfH2Cl → HfH2⁺ + Cl + 2 e⁻", "ωB97M-V": 12.47, "PBE0-D3(BJ)": 12.46, "r²SCAN-D4": 12.62, "B2GP-PLYP-D3(BJ)": 12.48, "CCSD(T)": 12.46}, {"member": "e⁻ + HfH3Cl → HfH3⁺ + Cl + 2 e⁻", "ωB97M-V": 12.92, "PBE0-D3(BJ)": 12.89, "r²SCAN-D4": 13.06, "B2GP-PLYP-D3(BJ)": 12.95, "CCSD(T)": 12.91}], "agreement": {"margin": 0.05, "all methods": {"on_each_member's_sign": {"agree": 4, "disagree": 0}, "on_each_pair's_order": {"agree": 6, "disagree": 0}}, "PBE0-D3(BJ) against ωB97M-V": {"on_each_member's_sign": {"agree": 4, "disagree": 0}, "on_each_pair's_order": {"agree": 6, "disagree": 0}, "mean_difference": 0.02, "mean_absolute_difference_as_percent_of_the_mean_size": 0.3, "mean_absolute_difference_in_changes_between_members_as_percent_of_their_mean_size": 8.6}, "r²SCAN-D4 against ωB97M-V": {"on_each_member's_sign": {"agree": 4, "disagree": 0}, "on_each_pair's_order": {"agree": 6, "disagree": 0}, "mean_difference": 0.137, "mean_absolute_difference_as_percent_of_the_mean_size": 1.1, "mean_absolute_difference_in_changes_between_members_as_percent_of_their_mean_size": 1.5}, "B2GP-PLYP-D3(BJ) against ωB97M-V": {"on_each_member's_sign": {"agree": 4, "disagree": 0}, "on_each_pair's_order": {"agree": 6, "disagree": 0}, "mean_difference": 0.02, "mean_absolute_difference_as_percent_of_the_mean_size": 0.2, "mean_absolute_difference_in_changes_between_members_as_percent_of_their_mean_size": 4.3}, "CCSD(T) against ωB97M-V": {"on_each_member's_sign": {"agree": 4, "disagree": 0}, "on_each_pair's_order": {"agree": 6, "disagree": 0}, "mean_difference": 0.0025, "mean_absolute_difference_as_percent_of_the_mean_size": 0.1, "mean_absolute_difference_in_changes_between_members_as_percent_of_their_mean_size": 2.4}}}, {"quantity": "the threshold at 0 K of dissociative attachment, with the electron on what remains, in eV", "methods_and_checks": ["A threshold is the least energy that an electron has to bring for the parts at rest, with no barrier or resonance calculated, and a negative one means that the step gives out energy. Single points in PySCF, in a triple-zeta basis with diffuse functions (quadruple zeta for CCSD(T)), on ωB97X-D3(BJ) structures, with a shared spin–orbit shift and, unless the value is vertical, zero-point energy. A member may never have been made. Each ion has the lowest form that any start reached. Other isomers weren't searched for, and may lie lower. Thresholds of attachment aren't checked against measurements."], "members": [{"member": "e⁻ + HfHCl → HfH⁻ + Cl", "note": "In ωB97M-V, HfHCl is a mixture of spins (⟨S²⟩ is 0.26, against 0.00 for a pure singlet), and no energy is corrected for that.", "ωB97M-V": 4.98, "PBE0-D3(BJ)": 4.8, "r²SCAN-D4": 4.81, "B2GP-PLYP-D3(BJ)": 4.98, "CCSD(T)": 4.82}, {"member": "e⁻ + HfH2Cl → HfH2⁻ + Cl", "note": "In the reference determinant of B2GP-PLYP-D3(BJ), HfH2⁻ is a mixture of spins (⟨S²⟩ is 1.10, against 0.75 for a pure doublet), which makes B2GP-PLYP-D3(BJ) less sure.", "ωB97M-V": 4.86, "PBE0-D3(BJ)": 4.86, "r²SCAN-D4": 4.92, "B2GP-PLYP-D3(BJ)": 5.01, "CCSD(T)": 4.71}, {"member": "e⁻ + HfH3Cl → HfH3⁻ + Cl", "note": "The triplet of HfH3⁻ lies too close to its singlet to be sure of its spin. In the reference determinant of CCSD(T), HfH3⁻ is a mixture of spins (⟨S²⟩ is 0.38, against 0.00 for a pure singlet), which makes CCSD(T) less sure.", "ωB97M-V": 5.18, "PBE0-D3(BJ)": 5.03, "r²SCAN-D4": 5.0, "B2GP-PLYP-D3(BJ)": 5.14, "CCSD(T)": 4.97}], "agreement": {"margin": 0.05, "all methods": {"on_each_member's_sign": {"agree": 3, "disagree": 0}, "on_each_pair's_order": {"agree": 2, "disagree": 1}}, "PBE0-D3(BJ) against ωB97M-V": {"on_each_member's_sign": {"agree": 3, "disagree": 0}, "on_each_pair's_order": {"agree": 2, "disagree": 1}, "mean_difference": -0.11, "mean_absolute_difference_as_percent_of_the_mean_size": 2.2, "mean_absolute_difference_in_changes_between_members_as_percent_of_their_mean_size": 56.3}, "r²SCAN-D4 against ωB97M-V": {"on_each_member's_sign": {"agree": 3, "disagree": 0}, "on_each_pair's_order": {"agree": 2, "disagree": 1}, "mean_difference": -0.0967, "mean_absolute_difference_as_percent_of_the_mean_size": 2.7, "mean_absolute_difference_in_changes_between_members_as_percent_of_their_mean_size": 75.0}, "B2GP-PLYP-D3(BJ) against ωB97M-V": {"on_each_member's_sign": {"agree": 3, "disagree": 0}, "on_each_pair's_order": {"agree": 2, "disagree": 0, "too_close_to_tell": 1}, "mean_difference": 0.0367, "mean_absolute_difference_as_percent_of_the_mean_size": 1.3, "mean_absolute_difference_in_changes_between_members_as_percent_of_their_mean_size": 59.4}, "CCSD(T) against ωB97M-V": {"on_each_member's_sign": {"agree": 3, "disagree": 0}, "on_each_pair's_order": {"agree": 3, "disagree": 0}, "mean_difference": -0.173, "mean_absolute_difference_as_percent_of_the_mean_size": 3.5, "mean_absolute_difference_in_changes_between_members_as_percent_of_their_mean_size": 18.7}}}]}